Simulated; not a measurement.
{"material": "amorphous SiO₂/largely crystalline HfO₂ with an oxide layer of 50% Sc and 50% Ta, at 10.9×10¹⁴ cations/cm²", "family": "thinner and thicker dipole layers between amorphous silica and largely crystalline hafnia", "design": {"dopant": "Ta", "codopant": "Sc", "share": 50, "cations": 12}, "added_cations_1e14_per_cm2": {"Sc": 5.44, "Ta": 5.44}, "method": "Learned potentials made this structure. NEP89 quenched the two films, and PET-MAD relaxed them, and then, with every mass set to 25 u, melted the middle of the stack at 5000 K, held it at 3200 K for 4.5 ps, cooled it to 1400 K in 9 ps and then to 100 K, and relaxed it. r²SCAN at 500 eV (PAW, Γ point, dipole correction) then relaxed it for up to 12 steps, towards 0.12 eV/Å. Atoms tagged 0 stayed where the potentials put them, and those tagged 2 moved as one body. The undoped stacks' and crystalline oxides' values were calculated beforehand in the DFT code, with the same PAW files. A threshold shift is the vacuum step of a blank, which is the same stack with a layer of HfO₂, less this stack's. The blank's layer has as many cations as this one. What HSE06 adds to the blank is taken from a blank with eight. No cell was tested for whether bonds still join the silica to the hafnia.", "check_against_measurements": "At this dose the method failed its check. With La, Al and Y, mean shifts from the blank were 0.37 V off, where predicting no shift gives 0.29, though the three came out in the measured order. From the stack with no layer, which wasn't the check's zero, they were 0.20 V off. The measured values were interpolated or scaled from other doses, and the other elements and quantities are unchecked at this one. Measured with Sc alone, in other stacks: −0.05 V for a whole film of its oxide, with fixed charge taken out (Adachi et al., ECS Transactions 11(4), 157, 2007). Measured with Ta alone, in other stacks: about +0.1 V from a cap of unknown dose (Sato et al., VLSI Symposium 2008).", "limits": "There is no silicon channel, gate metal or fixed charge, and the layer was put at the interface by hand. The potentials have no explicit long-range electrostatics. PET-MAD's energies favour large dipoles more than r²SCAN's do, so it probably exaggerates differences between layers. The slab's free faces can set its gap. The melt's height is fixed by an assumed volume for each oxide, which the added thickness mostly repeats.", "note": "This is one small glass. Its step scatters from glass to glass by 0.6 to 1.2 V, depending on the layer, so only the mean of many is a prediction. A state's shares are as the DFT code divides it among the atoms, and another division would give other shares.", "zero_of_the_shifts": "The blank only adds HfO₂ to HfO₂, which should shift nothing, yet its vacuum step lies 0.41 ± 0.05 V from that of the stack with no layer, for an unknown cause. So the zero of these shifts is unsure by about that much, and those from the blank were mostly more negative than the measured ones. This layer's mean shift is negative from the blank and positive from the stack with no layer, so the calculation doesn't show which way it moves a threshold.", "threshold_shift_of_all_cells_V": {"mean": -0.111, "standard_error": 0.075, "cells": 128, "mean_from_the_stack_with_no_layer": 0.299}, "r2SCAN": {"vacuum_step_hafnia_less_silica_eV": -0.57, "slab_gap_eV": 2.178, "highest_filled_state_shares": {"O": 0.95, "Si": 0.0, "Hf": 0.05, "Sc": 0.0, "Ta": 0.0}, "lowest_empty_state_shares": {"O": 0.54, "Si": 0.46, "Hf": 0.0, "Sc": 0.0, "Ta": 0.0}, "threshold_shift_V": -2.221, "largest_force_left_eV_per_angstrom": 0.3, "dopants": {"Sc": {"effective_coordination_number": 4.85, "oxygen_bond_angstrom": 2.068, "share_of_its_oxygens_on_Si": 0.41, "share_of_its_oxygens_on_Hf": 0.48}, "Ta": {"effective_coordination_number": 4.79, "oxygen_bond_angstrom": 1.93, "share_of_its_oxygens_on_Si": 0.3, "share_of_its_oxygens_on_Hf": 0.48}}, "Si_O_Si_bridges": 37, "oxygens_on_one_Si": 21, "O_O_bonds": 0}, "structure_from_the_learned_potentials": {"cell_angstrom": [10.5, 10.5, 31.0], "elements": "O O O O O O Si O O O O Si O Si O O O O O O Si Si O O O Si O O Si Si O O Si O O O Si Si O O O Si O Si O Si O O O O O Si Si Si O O Si Si O Si O Si O Si O O O Si O O O Si O Hf Hf O O Hf O Hf Hf O O Hf O O Hf O O O O O Hf Hf Hf O O O O O O Hf O Hf O O O Hf O Hf O Hf Hf Hf O O Hf O O O O O O Hf O O O O O O O O Hf O O O Hf Hf O O Hf Hf O O O O O O Sc O Ta Sc O O Sc O O O O O Ta O O O O O O O O O Ta Ta Ta Ta O O Sc Sc O Sc", "tags": "011100101001001010101011100101000010110010110100011001110010010011011101122211221122222221111111222122221222111221111121211112221121122121222111111111111111111111111111111111111111", "positions_angstrom": [[5.513, 0.102, 5.738], [9.745, 0.654, 10.041], [0.666, 6.95, 11.696], [6.506, 1.063, 12.714], [1.048, 9.253, 6.502], [4.401, 6.578, 8.626], [4.394, 3.588, 9.896], [0.268, 1.223, 5.697], [7.753, 2.431, 10.798], [9.171, 1.807, 7.683], [7.974, 6.078, 5.569], [6.436, 1.61, 11.18], [6.774, 4.021, 6.547], [9.333, 6.546, 8.31], [8.884, 10.217, 12.269], [2.059, 8.61, 8.815], [9.698, 8.65, 10.278], [5.366, 3.629, 8.629], [9.377, 6.198, 9.878], [2.837, 3.448, 9.188], [4.187, 8.09, 9.168], [8.251, 4.642, 6.347], [4.346, 4.989, 10.742], [8.512, 7.317, 12.14], [8.065, 4.801, 12.272], [6.03, 10.327, 8.752], [4.247, 4.987, 6.584], [6.322, 0.24, 10.255], [10.263, 1.562, 8.835], [4.498, 6.337, 11.603], [8.074, 7.434, 7.756], [4.642, 2.486, 6.33], [9.298, 1.867, 6.063], [9.106, 3.44, 5.625], [0.98, 9.803, 11.753], [2.879, 0.58, 6.237], [6.231, 2.515, 15.873], [10.259, 1.689, 14.392], [4.71, 0.629, 8.211], [7.489, 8.835, 5.642], [4.84, 10.003, 15.696], [4.408, 0.924, 6.621], [3.247, 6.406, 12.631], [2.544, 2.312, 13.247], [7.22, 0.104, 7.698], [3.646, 10.182, 14.622], [5.75, 8.758, 8.515], [9.016, 5.047, 7.737], [2.831, 7.26, 6.681], [2.596, 2.385, 11.583], [3.596, 9.303, 13.28], [1.318, 0.357, 6.617], [1.547, 7.996, 7.408], [1.716, 3.256, 10.463], [3.432, 1.239, 14.107], [0.963, 4.29, 11.491], [7.268, 7.373, 6.322], [4.265, 6.544, 7.004], [4.973, 6.46, 15.203], [5.257, 3.793, 7.016], [1.049, 0.831, 8.154], [7.506, 6.206, 12.778], [5.643, 7.14, 6.362], [7.098, 10.354, 6.087], [5.079, 2.481, 10.87], [4.051, 7.825, 10.777], [0.276, 7.023, 7.69], [9.986, 10.0, 11.122], [5.969, 6.496, 12.19], [0.324, 2.838, 9.685], [8.124, 0.929, 5.425], [9.697, 7.242, 11.064], [1.923, 10.12, 21.75], [0.39, 1.919, 25.144], [0.39, 7.174, 25.143], [5.643, 3.072, 25.566], [1.353, 7.572, 14.063], [3.984, 3.764, 21.157], [9.144, 8.323, 25.567], [9.141, 9.759, 24.039], [0.06, 0.759, 21.385], [9.049, 10.181, 21.945], [2.135, 8.321, 25.569], [7.39, 7.175, 25.148], [7.39, 0.67, 23.558], [3.889, 0.669, 23.556], [2.14, 4.508, 24.046], [5.641, 8.323, 25.575], [9.141, 5.881, 25.516], [5.659, 4.558, 21.99], [5.399, 1.936, 21.439], [6.921, 7.213, 20.727], [2.485, 5.587, 18.329], [1.937, 8.899, 20.097], [7.202, 0.98, 21.407], [0.184, 9.948, 19.761], [7.394, 3.396, 23.751], [3.89, 5.921, 23.561], [0.393, 5.912, 23.563], [6.092, 4.832, 19.585], [0.392, 3.386, 23.754], [3.89, 7.172, 25.147], [5.637, 0.632, 25.513], [2.139, 9.756, 24.038], [5.514, 9.209, 18.196], [0.39, 8.636, 23.744], [2.143, 5.879, 25.517], [5.642, 4.512, 24.042], [4.159, 2.887, 19.21], [5.917, 8.775, 20.156], [1.931, 3.653, 17.606], [5.64, 9.76, 24.043], [9.144, 4.51, 24.045], [7.323, 5.407, 21.224], [5.343, 1.806, 17.094], [2.803, 3.839, 13.906], [2.287, 2.068, 18.94], [5.786, 9.9, 21.886], [2.138, 3.068, 25.574], [2.708, 2.035, 20.948], [3.891, 3.394, 23.757], [0.739, 5.448, 19.355], [2.131, 4.452, 21.939], [0.626, 5.617, 21.381], [9.235, 4.994, 21.916], [9.139, 0.629, 25.511], [3.891, 8.643, 23.758], [0.39, 0.662, 23.56], [8.956, 0.874, 18.049], [8.542, 4.745, 19.531], [7.389, 5.922, 23.563], [6.974, 3.638, 16.833], [2.148, 8.34, 12.372], [9.141, 3.071, 25.571], [5.638, 5.881, 25.516], [3.48, 5.302, 19.912], [7.391, 1.926, 25.14], [1.417, 7.761, 16.013], [7.389, 8.643, 23.757], [2.139, 0.627, 25.51], [3.889, 1.922, 25.142], [9.054, 2.692, 19.009], [3.908, 9.116, 20.352], [2.337, 5.62, 15.948], [2.552, 7.704, 17.934], [0.171, 9.028, 16.923], [7.244, 9.16, 14.418], [0.418, 2.138, 19.64], [6.814, 0.321, 17.682], [0.328, 2.431, 15.736], [5.775, 3.537, 18.365], [3.755, 9.505, 17.364], [7.285, 10.206, 19.774], [7.194, 1.315, 15.449], [6.849, 7.581, 15.646], [0.174, 6.237, 16.857], [2.624, 0.189, 18.532], [4.41, 4.675, 17.215], [7.75, 6.425, 17.179], [9.659, 4.027, 17.44], [9.181, 5.973, 18.165], [1.337, 7.414, 21.134], [7.527, 6.374, 14.363], [7.895, 9.162, 17.136], [8.895, 2.084, 21.031], [1.024, 1.785, 13.396], [2.479, 9.502, 15.654], [0.161, 4.805, 14.45], [9.646, 0.256, 14.775], [5.329, 3.434, 14.881], [7.894, 0.241, 13.822], [9.427, 9.452, 18.178], [4.132, 4.886, 15.353], [0.588, 4.258, 16.158], [9.403, 7.668, 19.017], [7.018, 2.238, 19.167], [9.14, 3.342, 11.761], [1.41, 5.447, 13.04], [9.04, 2.323, 13.512], [3.939, 0.483, 21.537]]}, "structure_after_r2SCAN": {"cell_angstrom": [10.5, 10.5, 31.0], "elements": "O O O O O O Si O O O O Si O Si O O O O O O Si Si O O O Si O O Si Si O O Si O O O Si Si O O O Si O Si O Si O O O O O Si Si Si O O Si Si O Si O Si O Si O O O Si O O O Si O Hf Hf O O Hf O Hf Hf O O Hf O O Hf O O O O O Hf Hf Hf O O O O O O Hf O Hf O O O Hf O Hf O Hf Hf Hf O O Hf O O O O O O Hf O O O O O O O O Hf O O O Hf Hf O O Hf Hf O O O O O O Sc O Ta Sc O O Sc O O O O O Ta O O O O O O O O O Ta Ta Ta Ta O O Sc Sc O Sc", "tags": "011100101001001010101011100101000010110010110100011001110010010011011101122211221122222221111111222122221222111221111121211112221121122121222111111111111111111111111111111111111111", "positions_angstrom": [[5.513, 0.102, 5.738], [9.618, 0.719, 10.004], [0.83, 7.115, 11.438], [6.524, 1.401, 12.543], [1.048, 9.253, 6.502], [4.401, 6.578, 8.626], [4.357, 3.665, 9.871], [0.268, 1.223, 5.697], [7.655, 2.662, 10.486], [9.171, 1.807, 7.683], [7.974, 6.078, 5.569], [6.411, 1.793, 10.992], [6.774, 4.021, 6.547], [9.333, 6.546, 8.31], [8.838, 10.307, 12.282], [2.059, 8.61, 8.815], [9.606, 8.729, 10.271], [5.366, 3.629, 8.629], [9.366, 6.227, 9.888], [2.837, 3.448, 9.188], [4.15, 8.099, 9.143], [8.251, 4.642, 6.347], [4.304, 5.06, 10.741], [8.716, 7.268, 12.217], [7.815, 4.865, 12.289], [6.03, 10.327, 8.752], [4.247, 4.987, 6.584], [6.335, 0.33, 10.222], [10.263, 1.562, 8.835], [4.512, 6.412, 11.601], [8.074, 7.434, 7.756], [4.642, 2.486, 6.33], [9.298, 1.867, 6.063], [9.106, 3.44, 5.625], [0.937, 10.006, 11.606], [2.879, 0.58, 6.237], [5.982, 3.021, 15.632], [10.188, 1.963, 14.263], [4.71, 0.629, 8.211], [7.489, 8.835, 5.642], [4.751, 10.284, 15.625], [4.408, 0.924, 6.621], [3.399, 6.433, 12.794], [2.482, 2.472, 13.217], [7.22, 0.104, 7.698], [3.651, 10.492, 14.446], [5.75, 8.758, 8.515], [9.016, 5.047, 7.737], [2.831, 7.26, 6.681], [2.408, 2.435, 11.566], [3.598, 9.586, 13.114], [1.318, 0.357, 6.617], [1.547, 7.996, 7.408], [1.666, 3.34, 10.413], [3.618, 1.554, 13.936], [0.938, 4.48, 11.32], [7.268, 7.373, 6.322], [4.265, 6.544, 7.004], [4.682, 7.085, 15.12], [5.257, 3.793, 7.016], [1.049, 0.831, 8.154], [7.463, 6.35, 12.748], [5.643, 7.14, 6.362], [7.098, 10.354, 6.087], [4.963, 2.527, 10.828], [3.942, 7.848, 10.755], [0.276, 7.023, 7.69], [9.888, 10.098, 11.103], [6.023, 6.731, 11.967], [0.302, 2.871, 9.631], [8.124, 0.929, 5.425], [9.769, 7.318, 11.021], [1.378, 10.803, 21.484], [-0.191, 2.68, 24.817], [-0.191, 7.935, 24.815], [5.062, 3.833, 25.239], [1.269, 7.962, 13.768], [3.413, 4.381, 20.908], [8.563, 9.085, 25.24], [8.56, 10.52, 23.712], [-0.525, 1.51, 21.051], [8.47, 10.923, 21.602], [1.554, 9.083, 25.242], [6.809, 7.936, 24.82], [6.809, 1.431, 23.231], [3.308, 1.431, 23.229], [1.559, 5.269, 23.719], [5.06, 9.084, 25.248], [8.56, 6.642, 25.189], [5.083, 5.282, 21.636], [4.776, 2.642, 21.173], [6.495, 7.869, 20.464], [2.118, 6.118, 18.013], [1.379, 9.598, 19.924], [6.646, 1.711, 21.009], [-0.343, 10.641, 19.457], [6.813, 4.157, 23.424], [3.309, 6.682, 23.234], [-0.188, 6.674, 23.236], [5.662, 5.496, 19.169], [-0.189, 4.148, 23.426], [3.309, 7.933, 24.82], [5.056, 1.393, 25.186], [1.558, 10.518, 23.71], [5.1, 9.565, 17.972], [-0.191, 9.398, 23.417], [1.562, 6.641, 25.19], [5.061, 5.274, 23.714], [3.647, 3.46, 18.917], [5.409, 9.39, 19.951], [1.52, 4.246, 17.31], [5.059, 10.521, 23.716], [8.563, 5.271, 23.718], [6.787, 6.033, 20.862], [4.982, 2.322, 16.768], [2.566, 4.026, 13.761], [1.758, 2.63, 18.609], [5.215, 10.633, 21.578], [1.557, 3.83, 25.247], [2.082, 2.668, 20.613], [3.31, 4.156, 23.429], [0.337, 6.122, 19.022], [1.552, 5.137, 21.608], [0.052, 6.284, 21.052], [8.67, 5.68, 21.606], [8.558, 1.39, 25.184], [3.31, 9.404, 23.431], [-0.191, 1.424, 23.232], [8.361, 1.417, 17.72], [8.16, 5.368, 19.212], [6.808, 6.683, 23.236], [6.748, 3.999, 16.742], [2.176, 8.615, 12.156], [8.56, 3.832, 25.244], [5.057, 6.642, 25.188], [3.055, 5.902, 19.618], [6.81, 2.687, 24.813], [1.118, 8.282, 15.697], [6.808, 9.405, 23.429], [1.558, 1.388, 25.182], [3.308, 2.683, 24.815], [8.475, 3.297, 18.569], [3.37, 9.724, 20.017], [2.007, 6.014, 15.466], [2.278, 8.116, 17.442], [-0.051, 9.611, 16.663], [6.968, 9.501, 14.149], [-0.144, 2.778, 19.194], [6.294, 0.635, 17.232], [-0.008, 2.931, 15.537], [5.287, 4.071, 18.117], [3.335, 9.926, 17.21], [6.667, 10.863, 19.456], [6.897, 1.789, 15.155], [6.521, 8.023, 15.457], [-0.14, 6.783, 16.472], [2.138, 0.74, 18.237], [4.023, 5.163, 16.88], [7.395, 6.96, 16.974], [9.277, 4.636, 17.086], [8.886, 6.543, 17.879], [0.782, 8.076, 20.88], [7.279, 6.681, 14.286], [7.552, 9.626, 16.798], [8.396, 2.788, 20.687], [1.139, 1.689, 13.652], [2.344, 9.96, 15.369], [-0.148, 5.195, 14.056], [9.396, 0.661, 14.786], [5.188, 4.079, 14.666], [7.764, 0.545, 13.704], [9.091, 10.055, 17.806], [3.878, 5.474, 15.006], [0.225, 4.786, 15.822], [9.079, 8.305, 18.659], [6.488, 2.902, 19.123], [9.008, 3.649, 11.468], [1.372, 5.654, 12.9], [9.211, 2.512, 13.099], [3.396, 1.162, 21.224]]}, "run_times": ["melt and quench of 2 cells with the learned potential PET-MAD, 64 runs (180 atoms): 2,666 to 7,675 s each on 4 vCPUs (AMD EPYC, Intel Xeon).", "r²SCAN relaxation, 128 runs (180 atoms): 144 to 955 s each on 16 vCPUs (AMD EPYC, Intel Xeon).", "HSE06 single point, 4 runs (180 atoms): 532 to 933 s each on 16 vCPUs (AMD EPYC)."]}